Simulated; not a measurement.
{"formula": "Sc2MgIn3", "space_group": "Cmmm", "property": "plasma frequency and Fermi velocity", "method": {"name": "r²SCAN", "program": "The DFT code and BoltzTraP2 26.3.1", "known_error": "In our tests on 28 metals, its plasma frequencies missed the measured ones by 13% in the median and were mostly too high, most of all in the magnets Fe and FeSn, at 1.7 and 2.6 times the measured."}, "notes": ["BoltzTraP2 interpolated the bands from 1782 irreducible k-points. The sums over the Fermi surface are at 300 K, without spin–orbit coupling. The plasma frequency is Drude's, unscreened. All electrons are taken to have one mean free path λ, which isn't calculated. Correlations that make electrons heavier are left out."], "structure": {"cell": {"a": 4.312, "b": 13.918, "c": 4.442}, "sites": [["Sc", "4i", 0, 0.34, 0], ["Mg", "2c", 0.5, 0, 0.5], ["In", "2a", 0, 0, 0], ["In", "4j", 0, 0.1696, 0.5]], "relaxed_in": "r²SCAN", "starting_structure": "a calculated one from the Alexandria database"}, "values": {"plasma_frequency_eV": 3.8, "rms_fermi_velocity_1e5_m_per_s": 4.43, "resistivity_times_mean_free_path_1e-16_ohm_m2": 17.5, "lowest_plasma_frequency_eV": 2.72, "highest_plasma_frequency_eV": 4.7, "resistivity_times_mean_free_path_along_best_axis_1e-16_ohm_m2": 11.8, "resistivity_times_mean_free_path_along_worst_axis_1e-16_ohm_m2": 31.6}, "ground_state": {"method": "r²SCAN", "program": "dft", "energy_above_hull_meV_per_atom": 39, "magnetic_order": "none"}, "notes_on_the_results": {"notes": ["The plasma frequency is 4.70 eV along a, 3.71 along c and 2.72 along b, with a root mean square of 3.80. On their own k-mesh, these sums have 0.63 states per eV and atom at the Fermi level.", "The resistivity times λ is 11.8 × 10⁻¹⁶ Ω m² along a, 18.1 along c and 31.6 along b, with a harmonic mean of 17.5."]}, "run_times": {"this_property": ["r²SCAN single point with band energies (6 atoms, 336 k-points, bands at 116 k-points): 16 s on 4 vCPUs (AMD EPYC).", "r²SCAN single point with band energies, 6 runs (6 atoms, 336 k-points): from 7 s (bands at 264 k-points) to 18 s (bands at 1,782 k-points) on 16 vCPUs (AMD EPYC), summing to 59 s.", "BoltzTraP2, band interpolation and Boltzmann transport, 4 runs (6 atoms, 7 bands): from 5 s (116 irreducible k-points) to 19 s (1,782 irreducible k-points) on 4 vCPUs (AMD EPYC), summing to 37 s.", "Together these used 19 vCPU-minutes."]}}